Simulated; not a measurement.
{"material": "amorphous Zr₀.₇Hf₀.₃O₁.₂₂N₀.₅₂ on 4H-SiC", "family": "amorphous insulators on GaN and silicon carbide", "design": {"channel": "4H-SiC", "host": "Zr", "guest": "Hf", "share": 0.3, "nitrogen": 0.3}, "what": "one periodic stack of amorphous Zr₀.₇Hf₀.₃O₁.₂₂N₀.₅₂ and 4H-SiC(0001), with two interfaces", "formula": "Hf11Zr25C120H24N22O51Si120", "method": "Quenched from the melt with the learned potential PET-MAD, and partly relaxed in r²SCAN with the channel's inner planes held. The barriers use this stack's line-up, HSE06 edges for the channel, and dielectric-dependent PBE0 edges for the vibrating glass. The channel is two mirrored halves, whose backs are capped with hydrogen and face each other across a gap.", "check_against_measurements": {"summary": "Barriers for holes were compared with 18 photoemission values from three groups, mostly of simple oxides on GaN. A change of insulator within one group's values was 0.63 eV off, against 1.03 eV for predicting no change, but among the metal oxides alone it was hardly better than predicting no change. Barriers for electrons failed the same check (1.6 eV off, no better than no change), and oxynitrides, the interface's own dipole and the other properties are unchecked.", "properties": {"barrier for holes": {"bar": "missed, with an error in a change of 0.63 eV, where 0.5 was allowed and predicting no change gives 1.03", "least_change_taken_as_resolved": "0.65 eV"}}, "failed": {"barrier for electrons": "an error in a change of 1.63 eV, against a bar of 0.50 and 1.60 for predicting no change"}}, "known_limit": "Against 12 measured cases on GaN and SiC, ten of this method's conduction edges were within about 0.8 eV, as often high as low. MgO's was about 3 eV too low, and that of an oxide of Al and Ti 1.5 eV too high. So a change in the barrier for electrons between insulators was no better than predicting none.", "caveats": ["By our own rule, a cell is partly crystallised if its cations' strongest Bragg peak is over half a perfect crystal's. Glassy ones have 0.15 to 0.4 of it, and some lie between.", "The hybrid's gaps of these glasses can miss those of real films by about 2 eV either way. Silica's is 9.9 eV against a measured 8.9 (Afanas'ev and Stesmans, 2000), and MgO's barriers on GaN are 2.3 eV for holes and 0.1 for electrons, against a measured 1.2 and 2.8 (Supardan and colleagues, 2019)."], "quench_ps": 13.8, "partly_crystallised": false, "strongest_bragg_peak_of_the_cations": 0.3, "barriers_ev": {"electrons": -0.329, "holes": 1.02}, "r2scan_gap_at_one_k_point_ev": 2.471, "largest_force_left_ev_angstrom": 0.043, "structure_from_learned_potential": {"lattice_angstrom": [[9.228, 5.328, 0.0], [-9.228, 5.328, 0.0], [0.0, 0.0, 44.169]], "sites_fractional": [["Si", 0.9994, 0.5036, 0.6213], ["Si", 0.1667, 0.8383, 0.6198], ["Si", 0.9972, 0.0028, 0.6218], ["Si", 0.1628, 0.3316, 0.6197], ["Si", 0.3298, 0.662, 0.6204], ["Si", 0.3348, 0.1702, 0.6194], ["Si", 0.4969, 0.4997, 0.6207], ["Si", 0.6628, 0.8324, 0.6227], ["Si", 0.4972, 0.9978, 0.6206], ["Si", 0.6653, 0.3339, 0.6183], ["Si", 0.8325, 0.6664, 0.6225], ["Si", 0.8297, 0.1671, 0.6203], ["C", 0.1664, 0.6691, 0.6067], ["C", 0.3341, 0.0019, 0.6061], ["C", 0.1647, 0.1662, 0.6062], ["C", 0.3299, 0.4977, 0.6059], ["C", 0.4974, 0.8312, 0.6072], ["C", 0.4999, 0.3356, 0.6054], ["C", 0.666, 0.6681, 0.6076], ["C", 0.8293, 0.9995, 0.6074], ["C", 0.6633, 0.1648, 0.6061], ["C", 0.833, 0.5018, 0.6064], ["C", 0.9973, 0.8347, 0.6071], ["C", 0.9968, 0.3343, 0.6068], ["Si", 0.1666, 0.6671, 0.5636], ["Si", 0.3335, 0.0002, 0.5633], ["Si", 0.1661, 0.1663, 0.5635], ["Si", 0.3328, 0.4995, 0.5633], ["Si", 0.4998, 0.8328, 0.5638], ["Si", 0.4999, 0.334, 0.563], ["Si", 0.6669, 0.6673, 0.5642], ["Si", 0.8325, 0.9994, 0.564], ["Si", 0.666, 0.166, 0.5632], ["Si", 0.8336, 0.501, 0.5635], ["Si", 0.999, 0.8334, 0.5639], ["Si", 0.9993, 0.3336, 0.5636], ["C", 0.1667, 0.5, 0.5493], ["C", 0.3333, 0.8333, 0.5493], ["C", 0.1667, 1.0, 0.5493], ["C", 0.3333, 0.3333, 0.5493], ["C", 0.5, 0.6667, 0.5493], ["C", 0.5, 0.1667, 0.5493], ["C", 0.6667, 0.5, 0.5493], ["C", 0.8333, 0.8333, 0.5493], ["C", 0.6667, 1.0, 0.5493], ["C", 0.8333, 0.3333, 0.5493], ["C", 0.0, 0.6667, 0.5493], ["C", 0.0, 0.1667, 0.5493], ["Si", 0.1667, 0.5, 0.5064], ["Si", 0.3333, 0.8333, 0.5064], ["Si", 0.1667, 1.0, 0.5064], ["Si", 0.3333, 0.3333, 0.5064], ["Si", 0.5, 0.6667, 0.5064], ["Si", 0.5, 0.1667, 0.5064], ["Si", 0.6667, 0.5, 0.5064], ["Si", 0.8333, 0.8333, 0.5064], ["Si", 0.6667, 1.0, 0.5064], ["Si", 0.8333, 0.3333, 0.5064], ["Si", 0.0, 0.6667, 0.5064], ["Si", 0.0, 0.1667, 0.5064], ["C", 0.1667, 0.6667, 0.4922], ["C", 0.3333, 0.0, 0.4922], ["C", 0.1667, 0.1667, 0.4922], ["C", 0.3333, 0.5, 0.4922], ["C", 0.5, 0.8333, 0.4922], ["C", 0.5, 0.3333, 0.4922], ["C", 0.6667, 0.6667, 0.4922], ["C", 0.8333, 0.0, 0.4922], ["C", 0.6667, 0.1667, 0.4922], ["C", 0.8333, 0.5, 0.4922], ["C", 0.0, 0.8333, 0.4922], ["C", 0.0, 0.3333, 0.4922], ["Si", 0.1667, 0.6667, 0.4494], ["Si", 0.3333, 0.0, 0.4494], ["Si", 0.1667, 0.1667, 0.4494], ["Si", 0.3333, 0.5, 0.4494], ["Si", 0.5, 0.8333, 0.4494], ["Si", 0.5, 0.3333, 0.4494], ["Si", 0.6667, 0.6667, 0.4494], ["Si", 0.8333, 0.0, 0.4494], ["Si", 0.6667, 0.1667, 0.4494], ["Si", 0.8333, 0.5, 0.4494], ["Si", 0.0, 0.8333, 0.4494], ["Si", 0.0, 0.3333, 0.4494], ["C", 1.0, 0.5, 0.4353], ["C", 0.1667, 0.8333, 0.4353], ["C", 0.0, 0.0, 0.4353], ["C", 0.1667, 0.3333, 0.4353], ["C", 0.3333, 0.6667, 0.4353], ["C", 0.3333, 0.1667, 0.4353], ["C", 0.5, 0.5, 0.4353], ["C", 0.6667, 0.8333, 0.4353], ["C", 0.5, 1.0, 0.4353], ["C", 0.6667, 0.3333, 0.4353], ["C", 0.8333, 0.6667, 0.4353], ["C", 0.8333, 0.1667, 0.4353], ["Si", 1.0, 0.5, 0.3924], ["Si", 0.1667, 0.8333, 0.3924], ["Si", 0.0, 0.0, 0.3924], ["Si", 0.1667, 0.3333, 0.3924], ["Si", 0.3333, 0.6667, 0.3924], ["Si", 0.3333, 0.1667, 0.3924], ["Si", 0.5, 0.5, 0.3924], ["Si", 0.6667, 0.8333, 0.3924], ["Si", 0.5, 1.0, 0.3924], ["Si", 0.6667, 0.3333, 0.3924], ["Si", 0.8333, 0.6667, 0.3924], ["Si", 0.8333, 0.1667, 0.3924], ["C", 0.1667, 0.6667, 0.3781], ["C", 0.3333, 0.0, 0.3781], ["C", 0.1667, 0.1667, 0.3781], ["C", 0.3333, 0.5, 0.3781], ["C", 0.5, 0.8333, 0.3781], ["C", 0.5, 0.3333, 0.3781], ["C", 0.6667, 0.6667, 0.3781], ["C", 0.8333, 0.0, 0.3781], ["C", 0.6667, 0.1667, 0.3781], ["C", 0.8333, 0.5, 0.3781], ["C", 0.0, 0.8333, 0.3781], ["C", 0.0, 0.3333, 0.3781], ["H", 0.1667, 0.6667, 0.3539], ["H", 0.3333, 0.0, 0.3539], ["H", 0.1667, 0.1667, 0.3539], ["H", 0.3333, 0.5, 0.3539], ["H", 0.5, 0.8333, 0.3539], ["H", 0.5, 0.3333, 0.3539], ["H", 0.6667, 0.6667, 0.3539], ["H", 0.8333, 0.0, 0.3539], ["H", 0.6667, 0.1667, 0.3539], ["H", 0.8333, 0.5, 0.3539], ["H", 0.0, 0.8333, 0.3539], ["H", 0.0, 0.3333, 0.3539], ["Si", 0.0007, 0.4981, 0.0008], ["Si", 0.1625, 0.8342, 0.0003], ["Si", 0.997, 0.0021, 0.9986], ["Si", 0.1712, 0.3317, 0.9995], ["Si", 0.3311, 0.669, 0.9978], ["Si", 0.3359, 0.1685, 0.9991], ["Si", 0.5012, 0.5008, 0.9989], ["Si", 0.6712, 0.8372, 0.0008], ["Si", 0.4977, 0.0006, 0.0018], ["Si", 0.6684, 0.335, 0.9999], ["Si", 0.8333, 0.6645, 0.9992], ["Si", 0.8297, 0.1669, 0.0001], ["C", 0.1669, 0.6686, 0.0138], ["C", 0.3309, 0.0003, 0.0143], ["C", 0.1676, 0.1651, 0.0134], ["C", 0.334, 0.5027, 0.0132], ["C", 0.4996, 0.833, 0.0135], ["C", 0.5014, 0.3347, 0.0137], ["C", 0.6675, 0.6673, 0.0136], ["C", 0.8336, 0.0031, 0.0147], ["C", 0.6649, 0.1674, 0.0146], ["C", 0.8338, 0.4994, 0.0147], ["C", 0.997, 0.8347, 0.0133], ["C", 0.0016, 0.3305, 0.0137], ["Si", 0.1671, 0.6671, 0.0568], ["Si", 0.3326, 0.0003, 0.0571], ["Si", 0.1668, 0.1663, 0.0566], ["Si", 0.3334, 0.5008, 0.0564], ["Si", 0.4996, 0.8326, 0.0568], ["Si", 0.5003, 0.3338, 0.0567], ["Si", 0.6668, 0.6665, 0.0567], ["Si", 0.8336, 0.0006, 0.0572], ["Si", 0.6666, 0.1671, 0.0573], ["Si", 0.8332, 0.4999, 0.057], ["Si", 0.9992, 0.8336, 0.0566], ["Si", 0.0005, 0.3325, 0.0568], ["C", 0.1667, 0.5, 0.0711], ["C", 0.3333, 0.8333, 0.0711], ["C", 0.1667, 1.0, 0.0711], ["C", 0.3333, 0.3333, 0.0711], ["C", 0.5, 0.6667, 0.0711], ["C", 0.5, 0.1667, 0.0711], ["C", 0.6667, 0.5, 0.0711], ["C", 0.8333, 0.8333, 0.0711], ["C", 0.6667, 1.0, 0.0711], ["C", 0.8333, 0.3333, 0.0711], ["C", 0.0, 0.6667, 0.0711], ["C", 0.0, 0.1667, 0.0711], ["Si", 0.1667, 0.5, 0.114], ["Si", 0.3333, 0.8333, 0.114], ["Si", 0.1667, 1.0, 0.114], ["Si", 0.3333, 0.3333, 0.114], ["Si", 0.5, 0.6667, 0.114], ["Si", 0.5, 0.1667, 0.114], ["Si", 0.6667, 0.5, 0.114], ["Si", 0.8333, 0.8333, 0.114], ["Si", 0.6667, 1.0, 0.114], ["Si", 0.8333, 0.3333, 0.114], ["Si", 0.0, 0.6667, 0.114], ["Si", 0.0, 0.1667, 0.114], ["C", 0.1667, 0.6667, 0.1283], ["C", 0.3333, 0.0, 0.1283], ["C", 0.1667, 0.1667, 0.1283], ["C", 0.3333, 0.5, 0.1283], ["C", 0.5, 0.8333, 0.1283], ["C", 0.5, 0.3333, 0.1283], ["C", 0.6667, 0.6667, 0.1283], ["C", 0.8333, 0.0, 0.1283], ["C", 0.6667, 0.1667, 0.1283], ["C", 0.8333, 0.5, 0.1283], ["C", 0.0, 0.8333, 0.1283], ["C", 0.0, 0.3333, 0.1283], ["Si", 0.1667, 0.6667, 0.171], ["Si", 0.3333, 0.0, 0.171], ["Si", 0.1667, 0.1667, 0.171], ["Si", 0.3333, 0.5, 0.171], ["Si", 0.5, 0.8333, 0.171], ["Si", 0.5, 0.3333, 0.171], ["Si", 0.6667, 0.6667, 0.171], ["Si", 0.8333, 0.0, 0.171], ["Si", 0.6667, 0.1667, 0.171], ["Si", 0.8333, 0.5, 0.171], ["Si", 0.0, 0.8333, 0.171], ["Si", 0.0, 0.3333, 0.171], ["C", 1.0, 0.5, 0.1851], ["C", 0.1667, 0.8333, 0.1851], ["C", 0.0, 0.0, 0.1851], ["C", 0.1667, 0.3333, 0.1851], ["C", 0.3333, 0.6667, 0.1851], ["C", 0.3333, 0.1667, 0.1851], ["C", 0.5, 0.5, 0.1851], ["C", 0.6667, 0.8333, 0.1851], ["C", 0.5, 1.0, 0.1851], ["C", 0.6667, 0.3333, 0.1851], ["C", 0.8333, 0.6667, 0.1851], ["C", 0.8333, 0.1667, 0.1851], ["Si", 1.0, 0.5, 0.228], ["Si", 0.1667, 0.8333, 0.228], ["Si", 0.0, 0.0, 0.228], ["Si", 0.1667, 0.3333, 0.228], ["Si", 0.3333, 0.6667, 0.228], ["Si", 0.3333, 0.1667, 0.228], ["Si", 0.5, 0.5, 0.228], ["Si", 0.6667, 0.8333, 0.228], ["Si", 0.5, 1.0, 0.228], ["Si", 0.6667, 0.3333, 0.228], ["Si", 0.8333, 0.6667, 0.228], ["Si", 0.8333, 0.1667, 0.228], ["C", 0.1667, 0.6667, 0.2423], ["C", 0.3333, 0.0, 0.2423], ["C", 0.1667, 0.1667, 0.2423], ["C", 0.3333, 0.5, 0.2423], ["C", 0.5, 0.8333, 0.2423], ["C", 0.5, 0.3333, 0.2423], ["C", 0.6667, 0.6667, 0.2423], ["C", 0.8333, 0.0, 0.2423], ["C", 0.6667, 0.1667, 0.2423], ["C", 0.8333, 0.5, 0.2423], ["C", 0.0, 0.8333, 0.2423], ["C", 0.0, 0.3333, 0.2423], ["H", 0.1667, 0.6667, 0.2665], ["H", 0.3333, 0.0, 0.2665], ["H", 0.1667, 0.1667, 0.2665], ["H", 0.3333, 0.5, 0.2665], ["H", 0.5, 0.8333, 0.2665], ["H", 0.5, 0.3333, 0.2665], ["H", 0.6667, 0.6667, 0.2665], ["H", 0.8333, 0.0, 0.2665], ["H", 0.6667, 0.1667, 0.2665], ["H", 0.8333, 0.5, 0.2665], ["H", 0.0, 0.8333, 0.2665], ["H", 0.0, 0.3333, 0.2665], ["O", 0.3474, 0.1799, 0.9619], ["O", 0.8338, 0.6485, 0.9624], ["O", 0.1855, 0.9272, 0.7808], ["Hf", 0.5564, 0.4718, 0.8082], ["Zr", 0.3151, 0.4376, 0.6905], ["Zr", 0.8322, 0.8381, 0.6872], ["N", 0.6717, 0.4751, 0.7686], ["N", 0.1734, 0.1238, 0.8374], ["Hf", 0.6127, 0.1468, 0.9304], ["Hf", 0.601, 0.1334, 0.8131], ["Zr", 0.4394, 0.7993, 0.6912], ["O", 0.5905, 0.3061, 0.8315], ["N", 0.3318, 0.6807, 0.9568], ["O", 0.032, 0.5143, 0.9053], ["N", 0.5567, 0.9897, 0.7205], ["O", 0.8837, 0.4627, 0.8476], ["O", 0.6356, 0.7111, 0.9005], ["O", 0.1537, 0.327, 0.6571], ["N", 0.383, 0.3537, 0.7765], ["Zr", 0.4893, 0.2794, 0.7484], ["Zr", 0.818, 0.7685, 0.8751], ["N", 0.0823, 0.8344, 0.8473], ["N", 0.8329, 0.6612, 0.6625], ["Hf", 0.0273, 0.0073, 0.7432], ["Hf", 0.6984, 0.43, 0.87], ["Hf", 0.189, 0.0405, 0.6855], ["O", 0.5023, 0.9944, 0.6586], ["N", 0.4983, 0.5012, 0.9598], ["O", 0.8414, 0.8937, 0.8337], ["O", 0.808, 0.158, 0.9627], ["N", 0.4283, 0.0548, 0.9035], ["N", 0.866, 0.626, 0.8936], ["Zr", 0.0615, 0.176, 0.873], ["Zr", 0.1349, 0.457, 0.9342], ["Zr", 0.3132, 0.8574, 0.9354], ["O", 0.8217, 0.1707, 0.6582], ["O", 0.6304, 0.312, 0.7119], ["N", 0.8483, 0.9951, 0.724], ["Zr", 0.6411, 0.4796, 0.6842], ["Hf", 0.4716, 0.5521, 0.8712], ["O", 0.4858, 0.0018, 0.9643], ["O", 0.6808, 0.8455, 0.9631], ["O", 0.1635, 0.8404, 0.9627], ["O", 0.1697, 0.8542, 0.6573], ["N", 0.2535, 0.7719, 0.7117], ["Zr", 0.9873, 0.2036, 0.6923], ["O", 0.227, 0.1818, 0.8966], ["O", 0.262, 0.7811, 0.8919], ["O", 0.0511, 0.3032, 0.8379], ["Zr", 0.9798, 0.4219, 0.8113], ["N", 0.0044, 0.4901, 0.9626], ["N", 0.5676, 0.6617, 0.7904], ["O", 0.3367, 0.0873, 0.7225], ["O", 0.0032, 0.2413, 0.9128], ["Zr", 0.8766, 0.6351, 0.7571], ["O", 0.3386, 0.171, 0.6563], ["Zr", 0.5406, 0.5899, 0.7476], ["N", 0.3893, 0.9784, 0.8354], ["O", 0.3691, 0.4291, 0.8356], ["N", 0.4007, 0.6273, 0.7207], ["Zr", 0.5063, 0.932, 0.8747], ["Zr", 0.5196, 0.6766, 0.9394], ["O", 0.6775, 0.3328, 0.9623], ["O", 0.7175, 0.6537, 0.7188], ["Hf", 0.3631, 0.3217, 0.9307], ["O", 0.6583, 0.8326, 0.661], ["O", 0.7321, 0.3299, 0.9057], ["O", 0.0062, 0.5226, 0.6581], ["Zr", 0.8566, 0.5085, 0.9355], ["Zr", 0.2045, 0.3003, 0.8039], ["O", 0.6681, 0.0424, 0.8447], ["O", 0.1902, 0.3322, 0.9618], ["O", 0.4594, 0.4099, 0.7162], ["O", 0.981, 0.5662, 0.7272], ["Zr", 0.6393, 0.8318, 0.818], ["N", 0.1488, 0.178, 0.7121], ["N", 0.6476, 0.9903, 0.9116], ["O", 0.1627, 0.616, 0.8352], ["O", 0.006, 0.6118, 0.7881], ["O", 0.1384, 0.4353, 0.7805], ["O", 0.1238, 0.4182, 0.7103], ["O", 0.6324, 0.9665, 0.7871], ["Zr", 0.0309, 0.9426, 0.8121], ["O", 0.3079, 0.7569, 0.7736], ["O", 0.0468, 0.1131, 0.7831], ["N", 0.9938, 0.0105, 0.6612], ["O", 0.919, 0.9802, 0.8923], ["Hf", 0.0558, 0.6427, 0.8707], ["O", 0.4915, 0.7467, 0.8534], ["Zr", 0.3523, 0.9338, 0.7458], ["Zr", 0.1825, 0.5761, 0.7417], ["Hf", 0.2223, 0.7967, 0.8108], ["O", 0.6645, 0.3298, 0.6558], ["O", 0.979, 0.0104, 0.962], ["Zr", 0.043, 0.6843, 0.6876], ["O", 0.5045, 0.1199, 0.7719], ["O", 0.3349, 0.4992, 0.9093], ["O", 0.3315, 0.6505, 0.6578], ["O", 0.5128, 0.4003, 0.8952], ["O", 0.8027, 0.2546, 0.7909], ["O", 0.9015, 0.8238, 0.7731], ["N", 0.4874, 0.4896, 0.6594], ["Hf", 0.852, 0.04, 0.9324], ["Zr", 0.2677, 0.0292, 0.8653], ["N", 0.6642, 0.5938, 0.8483], ["Zr", 0.7362, 0.0764, 0.7483], ["Zr", 0.6559, 0.1692, 0.6867], ["N", 0.0211, 0.8549, 0.7118], ["O", 0.8298, 0.2328, 0.7157]]}, "structure_after_r2scan": {"lattice_angstrom": [[9.228, 5.328, 0.0], [-9.228, 5.328, 0.0], [0.0, 0.0, 44.169]], "sites_fractional": [["Si", 0.9996, 0.5026, 0.6209], ["Si", 0.1671, 0.8368, 0.6196], ["Si", 0.9982, 0.0016, 0.6221], ["Si", 0.1632, 0.3311, 0.6199], ["Si", 0.3303, 0.6633, 0.62], ["Si", 0.335, 0.169, 0.6193], ["Si", 0.4963, 0.4984, 0.6214], ["Si", 0.6636, 0.8317, 0.6225], ["Si", 0.4976, 0.9968, 0.6205], ["Si", 0.6656, 0.3325, 0.6183], ["Si", 0.8322, 0.6645, 0.6225], ["Si", 0.8304, 0.1663, 0.62], ["C", 0.1664, 0.6685, 0.6063], ["C", 0.3343, 0.001, 0.606], ["C", 0.1654, 0.166, 0.6062], ["C", 0.3302, 0.4976, 0.6062], ["C", 0.4986, 0.8313, 0.6069], ["C", 0.5001, 0.3347, 0.6055], ["C", 0.6656, 0.6666, 0.6078], ["C", 0.8304, 0.999, 0.6073], ["C", 0.6639, 0.1642, 0.606], ["C", 0.8328, 0.5002, 0.6062], ["C", 0.9977, 0.8334, 0.6072], ["C", 0.9975, 0.3337, 0.6067], ["Si", 0.1665, 0.667, 0.5635], ["Si", 0.3336, 0.0, 0.5633], ["Si", 0.1661, 0.1662, 0.5636], ["Si", 0.3329, 0.4994, 0.5635], ["Si", 0.5001, 0.8329, 0.5638], ["Si", 0.4999, 0.3339, 0.5632], ["Si", 0.6667, 0.6668, 0.5643], ["Si", 0.8327, 0.9993, 0.564], ["Si", 0.666, 0.1658, 0.5632], ["Si", 0.8335, 0.5007, 0.5635], ["Si", 0.999, 0.8331, 0.564], ["Si", 0.9995, 0.3335, 0.5636], ["C", 0.1667, 0.5, 0.5493], ["C", 0.3333, 0.8333, 0.5493], ["C", 0.1667, 1.0, 0.5493], ["C", 0.3333, 0.3333, 0.5493], ["C", 0.5, 0.6667, 0.5493], ["C", 0.5, 0.1667, 0.5493], ["C", 0.6667, 0.5, 0.5493], ["C", 0.8333, 0.8333, 0.5493], ["C", 0.6667, 1.0, 0.5493], ["C", 0.8333, 0.3333, 0.5493], ["C", 0.0, 0.6667, 0.5493], ["C", 0.0, 0.1667, 0.5493], ["Si", 0.1667, 0.5, 0.5064], ["Si", 0.3333, 0.8333, 0.5064], ["Si", 0.1667, 1.0, 0.5064], ["Si", 0.3333, 0.3333, 0.5064], ["Si", 0.5, 0.6667, 0.5064], ["Si", 0.5, 0.1667, 0.5064], ["Si", 0.6667, 0.5, 0.5064], ["Si", 0.8333, 0.8333, 0.5064], ["Si", 0.6667, 1.0, 0.5064], ["Si", 0.8333, 0.3333, 0.5064], ["Si", 0.0, 0.6667, 0.5064], ["Si", 0.0, 0.1667, 0.5064], ["C", 0.1667, 0.6667, 0.4922], ["C", 0.3333, 0.0, 0.4922], ["C", 0.1667, 0.1667, 0.4922], ["C", 0.3333, 0.5, 0.4922], ["C", 0.5, 0.8333, 0.4922], ["C", 0.5, 0.3333, 0.4922], ["C", 0.6667, 0.6667, 0.4922], ["C", 0.8333, 0.0, 0.4922], ["C", 0.6667, 0.1667, 0.4922], ["C", 0.8333, 0.5, 0.4922], ["C", 0.0, 0.8333, 0.4922], ["C", 0.0, 0.3333, 0.4922], ["Si", 0.1667, 0.6667, 0.4494], ["Si", 0.3333, 0.0, 0.4494], ["Si", 0.1667, 0.1667, 0.4494], ["Si", 0.3333, 0.5, 0.4494], ["Si", 0.5, 0.8333, 0.4494], ["Si", 0.5, 0.3333, 0.4494], ["Si", 0.6667, 0.6667, 0.4494], ["Si", 0.8333, 0.0, 0.4494], ["Si", 0.6667, 0.1667, 0.4494], ["Si", 0.8333, 0.5, 0.4494], ["Si", 0.0, 0.8333, 0.4494], ["Si", 0.0, 0.3333, 0.4494], ["C", 1.0, 0.5, 0.4353], ["C", 0.1667, 0.8333, 0.4353], ["C", 0.0, 0.0, 0.4353], ["C", 0.1667, 0.3333, 0.4353], ["C", 0.3333, 0.6667, 0.4353], ["C", 0.3333, 0.1667, 0.4353], ["C", 0.5, 0.5, 0.4353], ["C", 0.6667, 0.8333, 0.4353], ["C", 0.5, 1.0, 0.4353], ["C", 0.6667, 0.3333, 0.4353], ["C", 0.8333, 0.6667, 0.4353], ["C", 0.8333, 0.1667, 0.4353], ["Si", 1.0, 0.5, 0.3924], ["Si", 0.1667, 0.8333, 0.3924], ["Si", 0.0, 0.0, 0.3924], ["Si", 0.1667, 0.3333, 0.3924], ["Si", 0.3333, 0.6667, 0.3924], ["Si", 0.3333, 0.1667, 0.3924], ["Si", 0.5, 0.5, 0.3924], ["Si", 0.6667, 0.8333, 0.3924], ["Si", 0.5, 1.0, 0.3924], ["Si", 0.6667, 0.3333, 0.3924], ["Si", 0.8333, 0.6667, 0.3924], ["Si", 0.8333, 0.1667, 0.3924], ["C", 0.1667, 0.6667, 0.3781], ["C", 0.3333, 0.0, 0.3781], ["C", 0.1667, 0.1667, 0.3781], ["C", 0.3333, 0.5, 0.3781], ["C", 0.5, 0.8333, 0.3781], ["C", 0.5, 0.3333, 0.3781], ["C", 0.6667, 0.6667, 0.3781], ["C", 0.8333, 0.0, 0.3781], ["C", 0.6667, 0.1667, 0.3781], ["C", 0.8333, 0.5, 0.3781], ["C", 0.0, 0.8333, 0.3781], ["C", 0.0, 0.3333, 0.3781], ["H", 0.1667, 0.6667, 0.3539], ["H", 0.3333, 0.0, 0.3539], ["H", 0.1667, 0.1667, 0.3539], ["H", 0.3333, 0.5, 0.3539], ["H", 0.5, 0.8333, 0.3539], ["H", 0.5, 0.3333, 0.3539], ["H", 0.6667, 0.6667, 0.3539], ["H", 0.8333, 0.0, 0.3539], ["H", 0.6667, 0.1667, 0.3539], ["H", 0.8333, 0.5, 0.3539], ["H", 0.0, 0.8333, 0.3539], ["H", 0.0, 0.3333, 0.3539], ["Si", 0.003, 0.4986, 0.0007], ["Si", 0.1641, 0.8336, 0.0002], ["Si", 0.9984, 0.0009, 0.9989], ["Si", 0.1718, 0.3311, 0.9996], ["Si", 0.3334, 0.6685, 0.9981], ["Si", 0.3368, 0.1676, 0.9994], ["Si", 0.5021, 0.4994, 0.9992], ["Si", 0.6724, 0.8365, 0.0011], ["Si", 0.4991, 0.9997, 0.0019], ["Si", 0.6695, 0.3339, 0.0], ["Si", 0.8345, 0.6637, 0.9991], ["Si", 0.8311, 0.1661, 1.0], ["C", 0.1685, 0.6686, 0.0139], ["C", 0.3323, 0.9997, 0.0143], ["C", 0.1686, 0.1647, 0.0135], ["C", 0.3346, 0.5015, 0.0134], ["C", 0.5014, 0.8329, 0.0137], ["C", 0.5025, 0.3337, 0.0139], ["C", 0.6688, 0.6667, 0.0137], ["C", 0.835, 0.0026, 0.0147], ["C", 0.6662, 0.1666, 0.0145], ["C", 0.8353, 0.4989, 0.0146], ["C", 0.9984, 0.8337, 0.0133], ["C", 0.0023, 0.3302, 0.0136], ["Si", 0.1673, 0.667, 0.0568], ["Si", 0.3327, 0.0001, 0.0571], ["Si", 0.1669, 0.1661, 0.0566], ["Si", 0.3334, 0.5006, 0.0564], ["Si", 0.4997, 0.8325, 0.0569], ["Si", 0.5005, 0.3335, 0.0567], ["Si", 0.667, 0.6663, 0.0567], ["Si", 0.8338, 0.0006, 0.0571], ["Si", 0.6667, 0.1668, 0.0572], ["Si", 0.8334, 0.4998, 0.057], ["Si", 0.9994, 0.8333, 0.0565], ["Si", 0.0004, 0.3323, 0.0567], ["C", 0.1667, 0.5, 0.0711], ["C", 0.3333, 0.8333, 0.0711], ["C", 0.1667, 1.0, 0.0711], ["C", 0.3333, 0.3333, 0.0711], ["C", 0.5, 0.6667, 0.0711], ["C", 0.5, 0.1667, 0.0711], ["C", 0.6667, 0.5, 0.0711], ["C", 0.8333, 0.8333, 0.0711], ["C", 0.6667, 1.0, 0.0711], ["C", 0.8333, 0.3333, 0.0711], ["C", 0.0, 0.6667, 0.0711], ["C", 0.0, 0.1667, 0.0711], ["Si", 0.1667, 0.5, 0.114], ["Si", 0.3333, 0.8333, 0.114], ["Si", 0.1667, 1.0, 0.114], ["Si", 0.3333, 0.3333, 0.114], ["Si", 0.5, 0.6667, 0.114], ["Si", 0.5, 0.1667, 0.114], ["Si", 0.6667, 0.5, 0.114], ["Si", 0.8333, 0.8333, 0.114], ["Si", 0.6667, 1.0, 0.114], ["Si", 0.8333, 0.3333, 0.114], ["Si", 0.0, 0.6667, 0.114], ["Si", 0.0, 0.1667, 0.114], ["C", 0.1667, 0.6667, 0.1283], ["C", 0.3333, 0.0, 0.1283], ["C", 0.1667, 0.1667, 0.1283], ["C", 0.3333, 0.5, 0.1283], ["C", 0.5, 0.8333, 0.1283], ["C", 0.5, 0.3333, 0.1283], ["C", 0.6667, 0.6667, 0.1283], ["C", 0.8333, 0.0, 0.1283], ["C", 0.6667, 0.1667, 0.1283], ["C", 0.8333, 0.5, 0.1283], ["C", 0.0, 0.8333, 0.1283], ["C", 0.0, 0.3333, 0.1283], ["Si", 0.1667, 0.6667, 0.171], ["Si", 0.3333, 0.0, 0.171], ["Si", 0.1667, 0.1667, 0.171], ["Si", 0.3333, 0.5, 0.171], ["Si", 0.5, 0.8333, 0.171], ["Si", 0.5, 0.3333, 0.171], ["Si", 0.6667, 0.6667, 0.171], ["Si", 0.8333, 0.0, 0.171], ["Si", 0.6667, 0.1667, 0.171], ["Si", 0.8333, 0.5, 0.171], ["Si", 0.0, 0.8333, 0.171], ["Si", 0.0, 0.3333, 0.171], ["C", 1.0, 0.5, 0.1851], ["C", 0.1667, 0.8333, 0.1851], ["C", 0.0, 0.0, 0.1851], ["C", 0.1667, 0.3333, 0.1851], ["C", 0.3333, 0.6667, 0.1851], ["C", 0.3333, 0.1667, 0.1851], ["C", 0.5, 0.5, 0.1851], ["C", 0.6667, 0.8333, 0.1851], ["C", 0.5, 1.0, 0.1851], ["C", 0.6667, 0.3333, 0.1851], ["C", 0.8333, 0.6667, 0.1851], ["C", 0.8333, 0.1667, 0.1851], ["Si", 1.0, 0.5, 0.228], ["Si", 0.1667, 0.8333, 0.228], ["Si", 0.0, 0.0, 0.228], ["Si", 0.1667, 0.3333, 0.228], ["Si", 0.3333, 0.6667, 0.228], ["Si", 0.3333, 0.1667, 0.228], ["Si", 0.5, 0.5, 0.228], ["Si", 0.6667, 0.8333, 0.228], ["Si", 0.5, 1.0, 0.228], ["Si", 0.6667, 0.3333, 0.228], ["Si", 0.8333, 0.6667, 0.228], ["Si", 0.8333, 0.1667, 0.228], ["C", 0.1667, 0.6667, 0.2423], ["C", 0.3333, 0.0, 0.2423], ["C", 0.1667, 0.1667, 0.2423], ["C", 0.3333, 0.5, 0.2423], ["C", 0.5, 0.8333, 0.2423], ["C", 0.5, 0.3333, 0.2423], ["C", 0.6667, 0.6667, 0.2423], ["C", 0.8333, 0.0, 0.2423], ["C", 0.6667, 0.1667, 0.2423], ["C", 0.8333, 0.5, 0.2423], ["C", 0.0, 0.8333, 0.2423], ["C", 0.0, 0.3333, 0.2423], ["H", 0.1667, 0.6667, 0.2665], ["H", 0.3333, 0.0, 0.2665], ["H", 0.1667, 0.1667, 0.2665], ["H", 0.3333, 0.5, 0.2665], ["H", 0.5, 0.8333, 0.2665], ["H", 0.5, 0.3333, 0.2665], ["H", 0.6667, 0.6667, 0.2665], ["H", 0.8333, 0.0, 0.2665], ["H", 0.6667, 0.1667, 0.2665], ["H", 0.8333, 0.5, 0.2665], ["H", 0.0, 0.8333, 0.2665], ["H", 0.0, 0.3333, 0.2665], ["O", 0.3493, 0.1786, 0.9621], ["O", 0.8355, 0.6466, 0.9624], ["O", 0.1997, 0.9198, 0.7826], ["Hf", 0.5695, 0.4695, 0.8084], ["Zr", 0.3103, 0.4188, 0.6921], ["Zr", 0.833, 0.833, 0.6872], ["N", 0.6797, 0.4674, 0.7686], ["N", 0.1845, 0.122, 0.8375], ["Hf", 0.6189, 0.1441, 0.9308], ["Hf", 0.6109, 0.1274, 0.8134], ["Zr", 0.4398, 0.7896, 0.6915], ["O", 0.6006, 0.3, 0.8321], ["N", 0.3371, 0.6786, 0.9574], ["O", 0.0301, 0.4986, 0.9048], ["N", 0.5579, 0.983, 0.72], ["O", 0.8923, 0.4606, 0.8472], ["O", 0.6449, 0.7086, 0.9009], ["O", 0.1527, 0.3251, 0.6572], ["N", 0.3955, 0.3561, 0.7765], ["Zr", 0.496, 0.2727, 0.749], ["Zr", 0.8277, 0.7656, 0.8757], ["N", 0.1001, 0.8328, 0.8477], ["N", 0.8312, 0.6576, 0.6625], ["Hf", 0.0337, 0.0063, 0.7428], ["Hf", 0.7082, 0.4259, 0.8701], ["Hf", 0.1914, 0.0351, 0.6851], ["O", 0.503, 0.9926, 0.6584], ["N", 0.5007, 0.4996, 0.9601], ["O", 0.853, 0.8861, 0.8335], ["O", 0.8118, 0.1571, 0.9625], ["N", 0.4335, 0.0471, 0.9037], ["N", 0.8772, 0.6231, 0.8938], ["Zr", 0.0706, 0.1735, 0.8731], ["Zr", 0.1459, 0.4635, 0.9343], ["Zr", 0.3179, 0.8553, 0.936], ["O", 0.8229, 0.1687, 0.6578], ["O", 0.6293, 0.3048, 0.7116], ["N", 0.8554, 0.996, 0.7241], ["Zr", 0.6411, 0.4752, 0.6844], ["Hf", 0.4818, 0.5471, 0.8715], ["O", 0.4892, 0.9998, 0.9644], ["O", 0.6816, 0.8426, 0.9634], ["O", 0.1661, 0.8381, 0.9627], ["O", 0.1719, 0.8514, 0.6572], ["N", 0.2549, 0.7654, 0.7124], ["Zr", 0.9856, 0.1993, 0.692], ["O", 0.237, 0.1792, 0.8965], ["O", 0.2704, 0.763, 0.894], ["O", 0.0602, 0.299, 0.8377], ["Zr", 0.9882, 0.417, 0.8112], ["N", 0.0112, 0.4925, 0.9624], ["N", 0.5829, 0.6582, 0.7908], ["O", 0.3292, 0.0781, 0.7247], ["O", 0.0142, 0.2391, 0.9127], ["Zr", 0.8826, 0.6294, 0.757], ["O", 0.3385, 0.1684, 0.6563], ["Zr", 0.5382, 0.5811, 0.7481], ["N", 0.4021, 0.9726, 0.8361], ["O", 0.3808, 0.4247, 0.8359], ["N", 0.3968, 0.6148, 0.7211], ["Zr", 0.5163, 0.9255, 0.8753], ["Zr", 0.5266, 0.6754, 0.9395], ["O", 0.6807, 0.3312, 0.9624], ["O", 0.716, 0.6496, 0.719], ["Hf", 0.3675, 0.3197, 0.9309], ["O", 0.6618, 0.8312, 0.6607], ["O", 0.7374, 0.3257, 0.9061], ["O", 0.0067, 0.5208, 0.6576], ["Zr", 0.86, 0.5056, 0.936], ["Zr", 0.2164, 0.2982, 0.8045], ["O", 0.678, 0.0366, 0.8449], ["O", 0.1898, 0.3315, 0.9619], ["O", 0.4628, 0.4019, 0.717], ["O", 0.9803, 0.5595, 0.7263], ["Zr", 0.6507, 0.8277, 0.8181], ["N", 0.1545, 0.1792, 0.7109], ["N", 0.658, 0.991, 0.9117], ["O", 0.1702, 0.6086, 0.8355], ["O", 0.0153, 0.603, 0.7866], ["O", 0.1464, 0.429, 0.7805], ["O", 0.1218, 0.4103, 0.7108], ["O", 0.6399, 0.9603, 0.7873], ["Zr", 0.0443, 0.9377, 0.812], ["O", 0.3169, 0.7501, 0.7737], ["O", 0.0663, 0.1103, 0.783], ["N", 0.9964, 0.0067, 0.6614], ["O", 0.9262, 0.9777, 0.8924], ["Hf", 0.0652, 0.6353, 0.8713], ["O", 0.5014, 0.741, 0.8533], ["Zr", 0.3551, 0.9258, 0.7464], ["Zr", 0.181, 0.5682, 0.7421], ["Hf", 0.2387, 0.792, 0.8119], ["O", 0.6645, 0.3275, 0.6557], ["O", 0.9828, 0.0076, 0.9623], ["Zr", 0.0467, 0.6808, 0.6875], ["O", 0.5142, 0.1133, 0.7719], ["O", 0.3437, 0.4985, 0.9094], ["O", 0.3313, 0.6572, 0.657], ["O", 0.5218, 0.3973, 0.8959], ["O", 0.8111, 0.2487, 0.791], ["O", 0.9173, 0.8227, 0.773], ["N", 0.4862, 0.4855, 0.6602], ["Hf", 0.8637, 0.0435, 0.9322], ["Zr", 0.2814, 0.0304, 0.8652], ["N", 0.674, 0.5888, 0.849], ["Zr", 0.7371, 0.0724, 0.7481], ["Zr", 0.6561, 0.164, 0.686], ["N", 0.0223, 0.8506, 0.7112], ["O", 0.8287, 0.2276, 0.7153]]}, "definitions": "The barrier for holes is the channel's valence edge less the insulator's, and that for electrons is the insulator's conduction edge less the channel's. By our own rule, the glass's valence edge passes over one filled level for every 20 anions, which in oxides usually puts it 0.2 to 0.7 eV under the highest, and with nitrogen can put it further. Its conduction edge passes over up to as many empty levels that are spread over fewer than ten atoms.", "run_times": ["r²SCAN and HSE06 on the channel's crystal (8 atoms): 8 s on 16 vCPUs (Intel Xeon).", "melt, quench and vibrations of the glass with PET-MAD, 6 runs (101 atoms): 1,932 to 2,300 s each on 4 vCPUs (AMD EPYC).", "r²SCAN relaxation of the glass in the DFT code, 6 runs (101 atoms): 90 to 422 s each on 16 vCPUs (AMD EPYC, Intel Xeon).", "levels of the glass in the DFT code, once with HSE06 and twice with dielectric-dependent PBE0, 6 runs (101 atoms): 323 to 860 s each on 16 vCPUs (AMD EPYC, Intel Xeon).", "melt and quench of the insulator on the channel with PET-MAD, 10 runs (277 atoms): 632 to 1,728 s each on 16 vCPUs (AMD EPYC, Intel Xeon).", "r²SCAN relaxation of the stack in the DFT code, 10 runs (373 atoms): 204 to 708 s each on 16 vCPUs (AMD EPYC, Intel Xeon)."]}